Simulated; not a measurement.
{"formula": "CuHg2BS4", "space_group": "I-4", "property": "phonon spectrum", "method": {"name": "harmonic phonons by finite displacements in r²SCAN", "program": "The DFT code for the forces and phonopy 4.13 for the dynamical matrices, with our own scripts for the force constants, their interpolation and the sums", "known_error": "In our tests of r²SCAN on insulators without moments, the highest optical frequency at Γ, without any longitudinal shift, was typically 1.3% from the measured one (91 crystals) and the entropy at 298 K 1.2% (62), with nine in ten within about 6 and 4%, but one soft polar mode was 30% too low. Those tests had phonopy's usual interpolation, and not this one, which hasn't been tested against measurement. It's least sure for the softest sound waves, which it can make too stiff or too soft, and so for the displacements, above all in layers, chains or molecules."}, "notes": ["The force constants are from frozen waves at 4 distinct wavevectors, on a superlattice that is at least 10 Å across.", "The LO–TO splitting is from Born charges and ε∞ found by perturbation theory with r²SCAN.", "The optical frequencies at Γ are without the shift of the longitudinal modes.", "The sums over the modes are given whether or not the crystal survives to each temperature, and leave out anharmonicity and thermal expansion.", "An instability between the calculated wavevectors could be missed, as could a weak one to a uniform strain.", "The Debye temperature is that of a Debye spectrum with the same mean frequency, and can lie far from the usual one, which rests on the sound waves.", "Wavevectors q are in the reciprocal axes of the conventional cell.", "The values leave out spin–orbit coupling.", "The remaining notes are on the crystal's structure and ground state.", "r²SCAN puts Cu's and Ag's filled d levels too high, so such a compound's gap is typically 0.6 to 1.1 eV too narrow, and can close."], "values": {"has_imaginary_modes": false, "highest_frequency_cm-1": 622, "optical_frequencies_at_gamma_cm-1": [35, 35, 52, 53, 94, 94, 162, 165, 165, 250, 250, 281, 287, 314, 329, 329, 333, 393, 573, 573, 600], "highest_longitudinal_frequency_at_gamma_cm-1": 613, "frequencies_at_zone_boundary_cm-1": {"q = (0, 0, 1)": [27, 27, 46, 46, 49, 49, 98, 98, 112, 197, 204, 204, 242, 242, 282, 286, 297, 313, 313, 329, 388, 589, 589, 613], "q = (1/2, 1/2, 0)": [28, 33, 43, 43, 49, 56, 93, 97, 114, 201, 207, 213, 227, 246, 250, 269, 294, 315, 332, 343, 397, 579, 602, 622], "q = (1/2, 0, 1/2)": [29, 36, 38, 52, 57, 69, 90, 99, 110, 152, 192, 214, 233, 245, 266, 287, 312, 319, 331, 336, 392, 584, 586, 599]}, "dispersion_cm-1": {"(ζ, 0, 0)": {"ζ = 0": [0, 0, 0, 35, 36, 52, 53, 94, 98, 162, 165, 196, 250, 250, 281, 287, 314, 329, 330, 333, 393, 573, 591, 600], "ζ = 1/4*": [23, 29, 36, 42, 53, 56, 73, 97, 98, 160, 180, 200, 236, 247, 274, 287, 317, 324, 332, 336, 393, 577, 592, 596], "ζ = 1/2*": [27, 37, 39, 50, 58, 70, 93, 99, 107, 153, 199, 207, 233, 243, 266, 287, 316, 321, 329, 334, 392, 584, 593, 595], "ζ = 3/4*": [29, 35, 41, 47, 53, 59, 96, 99, 112, 172, 207, 211, 237, 242, 277, 285, 306, 316, 321, 329, 389, 588, 591, 605], "ζ = 1": [27, 27, 46, 46, 49, 49, 98, 98, 112, 197, 204, 204, 242, 242, 282, 286, 297, 313, 313, 329, 388, 589, 589, 613]}, "(ζ, ζ, 0)": {"ζ = 0": [0, 0, 0, 35, 36, 52, 53, 94, 98, 162, 165, 196, 250, 250, 281, 287, 314, 329, 330, 333, 393, 573, 591, 600], "ζ = 1/8*": [20, 23, 33, 39, 44, 53, 65, 95, 98, 166, 173, 193, 243, 247, 277, 286, 317, 325, 330, 336, 393, 576, 591, 599], "ζ = 1/4*": [26, 32, 39, 43, 55, 63, 86, 94, 104, 178, 189, 193, 238, 240, 266, 282, 311, 323, 333, 340, 395, 583, 590, 602], "ζ = 3/8*": [27, 32, 45, 46, 51, 59, 92, 97, 111, 191, 204, 206, 231, 243, 253, 275, 300, 319, 333, 342, 396, 581, 598, 614], "ζ = 1/2": [28, 33, 43, 43, 49, 56, 93, 97, 114, 201, 207, 213, 227, 246, 250, 269, 294, 315, 332, 343, 397, 579, 602, 622]}, "(0, 0, ζ)": {"ζ = 0": [0, 0, 0, 35, 35, 53, 69, 94, 94, 165, 165, 184, 250, 250, 281, 287, 315, 329, 329, 334, 393, 573, 573, 613], "ζ = 1/4*": [17, 17, 28, 36, 36, 53, 73, 95, 95, 170, 170, 186, 249, 249, 282, 287, 313, 327, 327, 333, 392, 575, 575, 612], "ζ = 1/2*": [25, 25, 40, 40, 42, 51, 89, 96, 96, 184, 184, 190, 247, 247, 283, 286, 307, 321, 321, 331, 390, 581, 581, 612], "ζ = 3/4*": [27, 27, 45, 47, 47, 48, 97, 97, 105, 194, 198, 198, 244, 244, 283, 285, 300, 316, 316, 330, 389, 587, 587, 613], "ζ = 1": [27, 27, 46, 46, 49, 49, 98, 98, 112, 197, 204, 204, 242, 242, 282, 286, 297, 313, 313, 329, 388, 589, 589, 613]}}, "density_of_states": {"bin_width_cm-1": 40, "percent_of_modes": [11, 14, 12, 1, 7, 9, 9, 11, 9, 4, 0, 0, 0, 0, 9, 4]}, "mean_frequency_cm-1": 234, "mean_frequency_by_element_cm-1": {"Cu": 114, "Hg": 57, "B": 541, "S": 276}, "debye_temperature_of_the_mean_frequency_K": 449, "widest_gap_cm-1": 175, "branch_groups": [{"branches": 9, "range_cm-1": [0, 114], "kinetic_energy_percent": {"Hg": 63, "Cu": 28}}, {"branches": 3, "range_cm-1": [152, 214], "kinetic_energy_percent": {"S": 80}}, {"branches": 4, "range_cm-1": [227, 288], "kinetic_energy_percent": {"S": 91}}, {"branches": 4, "range_cm-1": [294, 343], "kinetic_energy_percent": {"S": 95}}, {"branches": 1, "range_cm-1": [388, 398], "kinetic_energy_percent": {"S": 99}}, {"branches": 3, "range_cm-1": [573, 622], "kinetic_energy_percent": {"B": 87, "S": 13}}], "zero_point_energy_meV_per_atom": 43.6, "vibrational_free_energy_meV_per_atom": {"50 K": 42, "100 K": 37, "200 K": 17, "298 K": -12, "600 K": -142, "1000 K": -373}, "vibrational_entropy_J_per_K_mol_atoms": {"50 K": 6.4, "100 K": 13.4, "200 K": 24.6, "298 K": 32.7, "600 K": 48.8, "1000 K": 61.3}, "isochoric_heat_capacity_J_per_K_mol_atoms": {"50 K": 7.7, "100 K": 12.9, "200 K": 19.1, "298 K": 21.7, "600 K": 24.0, "1000 K": 24.6}, "isochoric_specific_heat_at_298_K_J_per_g_K": 0.287, "mean_on_site_force_constant_N_per_m": {"Cu": 61, "Hg": 67, "B": 198, "S": 162}, "rms_displacement_along_one_axis_at_298_K_Å": {"Cu": 0.125, "Hg": 0.148, "B": 0.09, "S": 0.098}, "rms_displacement_along_one_axis_at_0_K_Å": {"Cu": 0.053, "Hg": 0.044, "B": 0.06, "S": 0.049}, "rms_displacement_by_axis_at_298_K_Å": {"Cu": {"c": 0.122, "perpendicular to c": 0.127}, "Hg": {"c": 0.161, "perpendicular to c": 0.141}, "B": {"c": 0.092, "perpendicular to c": 0.089}, "S": {"c": 0.103, "perpendicular to c": 0.096}}}, "structure": {"cell": {"a": 5.493, "c": 10.195}, "sites": [["Cu", "2a", 0, 0, 0], ["Hg", "2b", 0, 0, 0.5], ["Hg", "2c", 0, 0.5, 0.25], ["B", "2d", 0, 0.5, 0.75], ["S", "8g", 0.1786, 0.2794, 0.8638]], "relaxed_in": "r²SCAN", "starting_structure": "a calculated one from the Alexandria database"}, "ground_state": {"method": "r²SCAN", "program": "dft", "energy_above_hull_meV_per_atom": 34, "magnetic_order": "none"}, "notes_on_the_results": {"notes": ["For the interpolation, each force constant, apart from the dipoles' part, which is summed by Ewald's method, is shared among its pair's periodic images, with weights that fall as the seventh power of their distance, and the shares are then adjusted to meet Born and Huang's conditions of rotational invariance and zero stress. That leaves the modes at the superlattice's own wavevectors as they were calculated.", "The zone's boundary is listed only where a wave doubles the cell. The softest mode there has 92% of its kinetic energy on Hg, and moves the atoms mostly perpendicular to c. Hg moves furthest.", "The dispersion's lines are in the reciprocal axes of the conventional cell, and run from Γ up to the wave that doubles the primitive cell. A point with * is interpolated, which is least sure for the lowest branches, and can make a real mode imaginary, or an imaginary one real. At ζ = 0 the longitudinal modes have their shift for that direction."]}, "run_times": {"this_property": ["r²SCAN single point (8 atoms, 8×8×8 k-mesh): 22 s on 4 vCPUs (AMD EPYC).", "r²SCAN single point, 58 runs: from 13 s (8 atoms, 8×8×8 k-mesh) to 36 s (16 atoms, 256 k-points) on 16 vCPUs (AMD EPYC), summing to 26 min.", "r²SCAN DFPT permittivity and Born charges with their ground state (8 atoms, 245 k-points, further k-points of its own for the field's response): 92 s on 16 vCPUs (AMD EPYC).", "phonopy, phonon spectrum and thermal properties from given force constants (8 atoms): 4 s on 4 vCPUs (AMD EPYC).", "phonopy, phonon spectrum and thermal properties from given force constants (8 atoms): 22 s on 1 vCPU (Intel Xeon).", "phonopy, phonon density of states from given force constants (8 atoms): 10 s on 1 vCPU (Intel Xeon).", "phonopy, phonon dispersion from given force constants (8 atoms): 1 s on 1 vCPU (Intel Xeon).", "Together these used 7.4 vCPU-hours."]}}